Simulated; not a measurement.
{"formula": "Ca3Si2O6(OH)2·2H2O", "space_group": "Cc", "property": "piezoelectric response", "method": {"name": "r²SCAN, from the Berry phases and stresses of strained cells, the Born charges and the vibrations at Γ, at 0 K", "program": "dft", "known_error": "In our tests of r²SCAN on three crystals like wurtzite, d₃₃ was 2 to 20% from the measured one, and a soft crystal's coefficients, or those whose electrons' and atoms' parts largely cancel, can be much further off."}, "notes": ["The H nuclei's zero-point motion is left out, and can change the response greatly where a hydrogen bond is short or a group of atoms turns easily.", "The coefficients are the independent ones of one domain, in Voigt's notation, with x along a and y in the plane of a and b. e is for a held strain, and d for a free crystal. Both change sign in the inverted crystal.", "The remaining notes are on the crystal's structure and ground state.", "The gap in r²SCAN is typically 20 to 30% too narrow, by our tests."], "caution": "Some of these results are doubtful; see the notes after them.", "values": {"largest_longitudinal_e_C_per_m2": 0.84, "largest_longitudinal_d_pC_per_N": 8.5, "largest_shear_d_pC_per_N": null, "size_of_hydrostatic_d_pC_per_N": 5.7, "largest_longitudinal_g_mV_m_per_N": 105, "largest_thickness_coupling_k2_percent": 6.4, "largest_shear_thickness_coupling_k2_percent": null, "largest_clamped_film_e31f_C_per_m2": null, "largest_harvesting_figure_GPa": null, "e_C_per_m2": {"e11": -0.28, "e12": 0.21, "e13": -0.35, "e15": -0.42, "e24": -0.23, "e26": 0.23, "e31": -0.43, "e32": -0.45, "e33": -0.39, "e35": -0.04}, "d_pC_per_N": null, "elastic_constants_GPa": {"C11": 130, "C12": 40.9, "C13": 55.4, "C22": 124, "C23": 47.9, "C33": 152, "C44": 24.9, "C55": 26.9, "C66": 39.1, "C15": 9.2, "C25": 8.6, "C35": 3.1, "C46": -4.6}}, "structure": {"cell": {"a": 16.212, "b": 5.627, "c": 11.612, "beta": 126.37}, "sites": [["Ca", "4a", 0, 0.2004, 0], ["Ca", "4a", 0.1187, 0.2195, 0.8212], ["Ca", "4a", 0.1836, 0.2878, 0.5786], ["H", "4a", 0.2979, 0.3002, 0.1577], ["H", "4a", 0.3233, 0.1554, 0.5223], ["H", "4a", 0.3267, 0.3665, 0.054], ["H", "4a", 0.3496, 0.0225, 0.7887], ["H", "4a", 0.4063, 0.262, 0.9522], ["H", "4a", 0.4375, 0.112, 0.0852], ["Si", "4a", 0.2222, 0.2314, 0.2888], ["Si", "4a", 0.4738, 0.1974, 0.7893], ["O", "4a", 0.0345, 0.0597, 0.3691], ["O", "4a", 0.0439, 0.4772, 0.8938], ["O", "4a", 0.1499, 0.0151, 0.1834], ["O", "4a", 0.1623, 0.4801, 0.2268], ["O", "4a", 0.2459, 0.1555, 0.4454], ["O", "4a", 0.2678, 0.3591, 0.0575], ["O", "4a", 0.3308, 0.2315, 0.3107], ["O", "4a", 0.3644, 0.1945, 0.7764], ["O", "4a", 0.4368, 0.2813, 0.0546], ["O", "4a", 0.4414, 0.159, 0.6293]], "relaxed_in": "r²SCAN", "starting_structure": "a calculated one from the Materials Project"}, "ground_state": {"method": "r²SCAN", "program": "dft", "energy_above_hull_meV_per_atom": 0, "magnetic_order": "none"}, "notes_on_the_results": {"notes": ["The longitudinal e is largest in size along (x, y, z) = (0.76, 0.00, 0.65), at −0.84 C/m². Of that, −0.02 comes from the electrons with the atoms held, and −0.82 from the atoms' shifts.", "A plate's most nearly longitudinal thickness vibration has a coupling k² of up to 6.4%, with the plate's normal along (x, y, z) = (0.78, 0.00, 0.63). Along it, the static permittivity with the cell held is 8.5, and the stiffness against stretching is 137 GPa. A shear thickness vibration's k² is too unsure to count as a result, since a small error in the forces would change it by more than a quarter.", "A clamped film's transverse coefficient e₃₁,f is too unsure to count as a result, since a small error in the forces would change it by more than a quarter.", "The strain coefficients d are too unsure to count one by one, since together they would change by more than a quarter with C₁₁, C₂₂, … C₆₆ each 1 GPa stiffer and the vibrations stiffer by their likely error. Most of that change comes from the vibrations, the lowest of which is at 54 cm⁻¹. So stiffened, the largest shear coefficient would be 10.6 pC/N. The largest longitudinal d is less sensitive, and is 8.5 pC/N in size, with the field along (x, y, z) = (0.80, 0.00, 0.59). A plate's largest voltage coefficient g is less sensitive, and is 105 mV m/N in size, with the field along (x, y, z) = (0.81, 0.00, 0.58). The hydrostatic coefficient, which is the polarisation that an equal pressure on all sides gives, is less sensitive, and is 5.7 pC/N in size.", "Those oversensitive figures came out as follows: the shear k² 7.8%, e₃₁,f 0.60 C/m², e₃₁,f²/ε 5.4 GPa and the largest shear coefficient 16.2 pC/N."]}, "run_times": {"this_property": ["r²SCAN DFPT Γ-point phonons, permittivity and Born charges with their ground state (42 atoms, 24 k-points, further k-points of its own for the field's response): 3.4 min on 16 vCPUs (Intel Xeon).", "r²SCAN single point with Berry-phase polarisation, 9 runs (42 atoms, 5×5×5 k-mesh): 22 to 78 s each on 16 vCPUs, summing to 6.6 min.", "Together these used 2.7 vCPU-hours."]}}